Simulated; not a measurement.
{"step": "CH3CH* → CH3C* + H*", "face": "Ir(100)", "about": "Part of a network of reactions for the thermal atomic layer deposition of Ir on itself. The slab was cut from the crystal at rev-vdW-DF2's lattice (a = 3.859 Å), and is 7.7 Å thick, with its lowest 60% of atoms held. In rev-vdW-DF2 its surface energy is 22% above that of the lowest face that was tried, (111). In rev-vdW-DF2's tests of this slab with Cl, CO and an adatom, a finer k-mesh than the energies' moved an energy of adsorption by up to 0.009 eV (0.5%), a wider cell (where the site was the same) by 0.02 eV (0.9%), and more held layers by 0.06 eV (3.3%), where the percentages are of those energies' mean size. This face is as it was cut. A real clean Ir(100) takes on a denser, nearly hexagonal top layer, which many adsorbates undo, and which wasn't calculated.", "method": "Plane-wave PAW DFT in our DFT code. rev-vdW-DF2 made the structures and vibrations, from starts that learned potentials proposed, and r²SCAN+rVV10, optB88-vdW and RPBE are single points on those structures. optB88-vdW is close kin to rev-vdW-DF2, so their agreement shows little, and RPBE has no dispersion, so it binds large fragments too weakly. A star marks what is adsorbed. Each fragment is alone in its cell on a clean face, where a film that grows is crowded and rough. Energies are electronic, with no zero-point energy unless they say so. The slab is Ir80, with its lowest 48 atoms held, in a cell of 1.19 nm² by 25 Å, with a dipole correction. Its k-mesh is 2×2 shifted for structures and 3×3 shifted for energies, which are extrapolated from a Gaussian smearing of 0.2 eV. Each energy had a search for lower electronic states. rev-vdW-DF2's also tested for a magnet, and the other methods have spin only where it found one. Wavenumbers are with the slab held still, so by the reduced mass the stretch of a bond to one of its atoms is too low, by up to about half where that atom is much the lighter. Reactants and products are each at their lowest found, and apart, from runs that aren't among those timed here. Atoms count as bonded within 1.22 times the sum of their covalent radii plus 0.1 Å, and hollows of different stacking aren't told apart.", "search": "The learned potential PET-MAD began 18 scans and 40 guesses with the bonds half made, and refined the lowest, which it also tried at 24 other places. Another learned potential climbed from 32 copies of the lowest tops. DFT tried 2 of the lowest paths, and a lower one may exist. Moves between sites and conformers are taken to be faster than the step. One calculator jumped between all these structures, which is the likely cause of any warning on its trajectory's energy.", "known_errors": ["Against 15 barriers of small molecules on Ru, Rh, Ir and NiAl, derived from measurements (three are those of functionals that match molecular beams, one of them RPBE), the mean absolute error was 0.41 eV (46% of the mean size) in rev-vdW-DF2, 0.50 (55%) in r²SCAN+rVV10, 0.35 (39%) in optB88-vdW and 0.16 (18%) in RPBE. On average rev-vdW-DF2 put the 7 from the gas 0.56 eV (77%) too low, the 5 splittings on the surface 0.29 eV (31%) too low and the 3 recombinations 0.28 eV (22%) too high. In rev-vdW-DF2, 29 differences between them of over 0.2 eV (0.87 on average) were 58% off, and 86% had the right sign. So rev-vdW-DF2 missed our pass mark (0.2 eV and 25%, with differences under 50% off and 85% right in sign). RPBE met it. Trends between faces are barely tested. No measured case had a halogen, a precursor or a large ligand, or was on Mo or a silicide.", "A random 162 steps were searched again on PET-MAD alone, about three times as hard and from another seed. In rev-vdW-DF2 its top was over 0.1 eV lower (about 14% of a typical barrier) in 24, and that much higher in 11. Only 10 of the lower ones were converged saddles that lead to the products, and those were at most 0.5 eV lower.", "As a test of the program alone, VASP made r²SCAN+rVV10 single points on the same structures for 1099 steps of smaller fragments without spin. Its barriers differed from our DFT code's by a mean 0.004 eV (0.6% of their mean size), and by at most 0.03."], "outcome": "The top is a saddle that was converged on DFT's forces, with a negative curvature along its mode. DFT relaxations from its two sides gave the structures before and after it. Those could stop at 0.05 eV/Å, so either may be a shelf and no true minimum.", "top_above_the_reactants_eV": {"rev-vdW-DF2": 0.19, "r²SCAN+rVV10": 0.14, "optB88-vdW": 0.27, "RPBE": 0.22, "range": "0.13 eV, 63% of their mean size (0.13 eV without RPBE)"}, "reaction_energy_eV": {"rev-vdW-DF2": -0.82, "r²SCAN+rVV10": -0.95, "optB88-vdW": -0.7, "RPBE": -0.74, "range": "0.25 eV, 31% of their mean size (0.25 eV without RPBE)", "signs": "agree"}, "rates": {"about": "By transition-state theory, at kT/h over the highest in free energy of the top and the two sides, with no tunnelling, diffusion or count of equivalent paths. Where two fragments meet, a constant is per site, and is to be multiplied by both coverages. The adsorbate's atoms vibrate harmonically on a rigid slab, with imaginary modes and those under 50 cm⁻¹ raised to that, which understates the entropy of what is loosely bound.", "°C": [200, 300, 400], "forward": {"rev-vdW-DF2_zero_point_change_to_the_top_eV": -0.15, "rev-vdW-DF2_prefactor_over_the_top_at_300_°C_per_s": "6.8e+12", "log10_rate_constant_per_s": {"rev-vdW-DF2": [12.3, 12.5, 12.6], "r²SCAN+rVV10": [12.9, 12.9, 13.0], "optB88-vdW": [11.5, 11.7, 12.0], "RPBE": [12.0, 12.2, 12.4], "range": [1.4, 1.2, 1.0], "range_without_RPBE": [1.4, 1.2, 1.0]}}, "backward": {"rev-vdW-DF2_zero_point_change_to_the_top_eV": -0.01, "rev-vdW-DF2_prefactor_over_the_top_at_300_°C_per_s": "3.1e+12", "log10_rate_constant_per_s": {"rev-vdW-DF2": [1.9, 3.8, 5.1], "r²SCAN+rVV10": [1.1, 3.1, 4.5], "optB88-vdW": [2.3, 4.1, 5.4], "RPBE": [2.4, 4.2, 5.5], "range": [1.3, 1.1, 1.0], "range_without_RPBE": [1.2, 1.0, 0.9]}}}, "in_rev-vdW-DF2": {"apart": {"CH3CH*": "C to 2 Ir", "CH3C*": "C to 4 Ir", "H*": "H to 2 Ir"}, "along_the_path": {"before": {"eV_against_the_top_on_the_structures_mesh": -0.2, "parting_C1–H2_Å": 1.1, "bonded": "C to 2 Ir"}, "top": {"eV_against_the_top_on_the_structures_mesh": 0.0, "parting_C1–H2_Å": 1.39, "bonded": "C to 2 Ir; H to 2 Ir"}, "after": {"eV_against_the_top_on_the_structures_mesh": -0.69, "parting_C1–H2_Å": 3.03, "bonded": "C to 2 Ir; H to 2 Ir"}}, "at_the_top": {"bonds_to_the_slab_Å": {"C1–Ir(s)": [2.04, 2.04], "H2–Ir(s)": [1.93, 1.93]}, "own_bonds_Å": {"C1–H2": 1.39, "C1–C3": 1.5, "C3–H4": 1.1, "C3–H5": 1.1, "C3–H6": 1.1}, "bader_charge_e": -0.22, "bader_charges_e": {"C1": -0.32, "H2": -0.07, "C3": 0.04, "H4": 0.04, "H5": 0.04, "H6": 0.04}, "work_function_eV": {"clean": 5.81, "with_it": 5.33}, "d_band_centre_of_the_bonded_atoms_when_clean_eV": -2.02, "largest_move_of_a_slab_atom_Å": 0.07, "wavenumbers_cm-1": "334i 130 149 164 301 396 618 755 960 986 1061 1200 1333 1400 1411 2929 3003 3006", "structure_Å": "C1 0.00 0.00 1.36; H2 -1.38 0.00 1.23; C3 0.12 0.00 2.86; H4 -0.35 -0.90 3.30; H5 1.19 0.00 3.12; H6 -0.35 0.89 3.30; Ir(s) 0.81 1.35 0.07; Ir(s) 0.81 -1.35 0.07; Ir(s) -1.93 1.40 0.02; Ir(s) -1.93 -1.40 0.02"}}, "run_times": ["a search for a fragment's poses with the learned potential PET-MAD (86 atoms): 149 s on 16 vCPUs (Intel Xeon).", "a search for a step's saddles with the learned potential PET-MAD (86 atoms): 869 s on 16 vCPUs (AMD EPYC).", "rev-vdW-DF2 search for a saddle and its ends in our DFT code, with the learned potential PET-MAD choosing the steps (86 atoms): 994 s on 16 vCPUs (AMD EPYC).", "rev-vdW-DF2 relaxation of a slab in our DFT code (80 atoms): 58 s on 16 vCPUs (Intel Xeon).", "rev-vdW-DF2 single point on a slab in our DFT code, with a search for lower electronic states, 3 runs (80 to 86 atoms): 29 to 641 s each on 16 vCPUs (AMD EPYC).", "r²SCAN+rVV10 single point on a slab in our DFT code, with a search for lower electronic states, 2 runs (80 to 86 atoms): 193 to 770 s each on 16 vCPUs (AMD EPYC, Intel Xeon).", "optB88-vdW single point on a slab in our DFT code, with a search for lower electronic states, 2 runs (80 to 86 atoms): 49 to 79 s each on 16 vCPUs (AMD EPYC).", "RPBE single point on a slab in our DFT code, with a search for lower electronic states, 2 runs (80 to 86 atoms): 56 to 262 s each on 16 vCPUs (AMD EPYC, Intel Xeon).", "searches for saddles and their ends with a learned potential, and not DFT (86 atoms): 31 s on one shared H100.", "rev-vdW-DF2 force constants of an adsorbate by finite differences in our DFT code (86 atoms): 842 s on 16 vCPUs (AMD EPYC)."]}